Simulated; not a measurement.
{"formula": "VAl3", "space_group": "I4/mmm", "property": "relaxed structure and ground state", "method": {"name": "BLYP", "program": "dft", "in_general": "The crystal is relaxed with density functional theory in a plane-wave PAW code, using BLYP, a GGA functional, with spin. DFT starts from a learned potential's guess (PET-MAD or PET-OMat) where that lies near the starting structure, and from the starting structure too where the guess goes far. A few collinear magnetic orders are tried wherever a moment survives, and the relaxation keeps the starting symmetry unless such an order lowers it. All this is at 0 K, for perfectly ordered crystals, without zero-point energy, spin–orbit coupling, a Hubbard U or long-range dispersion forces."}, "structure": {"cell": {"a": 3.799, "c": 8.407}, "sites": [["V", "2a", 0, 0, 0], ["Al", "2b", 0, 0, 0.5], ["Al", "4d", 0, 0.5, 0.25]], "relaxed_in": "BLYP", "starting_structure": "a calculated one from the Materials Project", "before_relaxation": {"space_group": "I4/mmm", "cell": {"a": 3.741, "c": 8.238}, "sites": [["V", "2a", 0, 0, 0], ["Al", "2b", 0, 0, 0.5], ["Al", "4d", 0, 0.5, 0.25]]}}, "values": {"volume_Å3_per_atom": 15.17, "density_g_per_cm3": 3.61, "formation_energy_eV_per_atom": -0.278, "band_gap_eV": 0.0, "magnetic_order": "none"}, "notes_on_the_results": {"notes": ["Relaxed VAl₃: space group I4/mmm, 4 atoms in the primitive cell, 15.17 Å³ per atom, 3.61 g/cm³", "Neighbours: V has 12 Al (4 at 2.69 and 8 at 2.83 Å) [cuboctahedron]. Al1 has 4 V at 2.69 Å and 8 Al at 2.83 Å [cuboctahedron]. Al2 has 8 Al (4 at 2.69 and 4 at 2.83 Å) and 4 V at 2.83 Å [cuboctahedron]. The shortest V–V distance is 3.80 Å.", "Formation energy: −0.278 eV per atom, from bcc V (space group Im-3m) and fcc Al (space group Fm-3m).", "Magnetism: no moments. No lower state came from starting with parallel or opposed spins.", "Band gap (BLYP): none, as the valence and conduction bands overlap, by at least 0.11 eV. The density of states at the Fermi level, averaged over about 0.1 eV, is 0.20 per eV per atom."]}, "run_times": {"this_calculation": ["BLYP single point, 8 runs: from 3 s (4 atoms, 147 k-points, spin-polarised) to 5 s (8 atoms, 300 k-points, spin-polarised, light settings) on 4 vCPUs (AMD EPYC), summing to 29 s.", "BLYP relaxation (4 atoms, 600 k-points, 6 steps): 4 s on 4 vCPUs (AMD EPYC).", "BLYP relaxation (4 atoms, 3,888 k-points, 4 steps): 5 s on 16 vCPUs (AMD EPYC).", "BLYP single point with band energies, 4 runs (4 atoms, 864 k-points): from 3 s (bands at 17 k-points) to 6 s (bands at 992 k-points) on 4 vCPUs (AMD EPYC), summing to 16 s.", "Together these used 4.6 vCPU-minutes."]}}